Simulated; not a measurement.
{"formula": "Fr3Cl2F", "space_group": "P-3m1", "property": "band gap", "method": {"name": "HSE06, without phonons or spin–orbit coupling, but for the values that name the coupling", "program": "dft"}, "notes": ["The change that spin–orbit coupling makes to the gap is from HSE06 made self-consistent with it.", "The remaining notes are on the crystal's structure and ground state.", "Nearly all the compounds of Fr from which the hull is built are copies of like elements' compounds, so a missing competing phase is likelier than usual."], "structure": {"cell": {"a": 4.669, "c": 12.036}, "sites": [["Fr", "1a", 0, 0, 0], ["Fr", "2d", "1/3", "2/3", 0.3687], ["Cl", "2d", "1/3", "2/3", 0.8154], ["F", "1b", 0, 0, 0.5]], "relaxed_in": "r²SCAN+rVV10", "starting_structure": "a guess, made by putting other elements into another crystal's structure, with its cell estimated from like compounds, by learned potentials and a fit to DFT's volumes"}, "values": {"band_gap_eV": 5.67, "gap_type": "indirect", "valence_top_at": "M", "conduction_bottom_at": "Γ", "least_direct_gap_eV": 5.78, "least_direct_gap_at": "Γ", "band_gap_with_spin_orbit_eV": 5.49, "least_direct_gap_with_spin_orbit_eV": 5.66}, "ground_state": {"method": "r²SCAN+rVV10", "program": "dft", "energy_above_hull_meV_per_atom": 52, "band_gap_eV": 4.86, "band_gap_with_spin_orbit_eV": 4.71, "magnetic_order": "none"}, "notes_on_the_results": {"on_the_method": {"known_error": "In our tests on ten ionic halides to which it gave 4 to 6 eV, HSE06 was 1.1 to 2.6 eV narrower than the measured band gap."}}, "run_times": {"this_property": ["HSE06 single point with band energies (6 atoms, 36 k-points, bands at 3 k-points): 25 s on 16 vCPUs (Intel Xeon).", "HSE06 single point (6 atoms, 36 k-points): 15 s on 16 vCPUs (Intel Xeon).", "HSE06+SOC single point (6 atoms, 36 k-points): 4.4 min on 32 vCPUs (Intel Xeon).", "Together these used 2.5 vCPU-hours."]}}